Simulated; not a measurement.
{"formula": "C10H8Br4CdN2", "space_group": "P2_1/c", "property": "refractive index and optical absorption", "method": {"name": "r²SCAN+rVV10 by independent particles, moved to HSE06's gap, without excitons, local fields, phonons or spin–orbit coupling", "program": "dft", "known_error": "In our tests on 54 crystals with direct gaps over 1.2 eV, it missed the refractive index measured below the gap by 3% on average, while Abbe numbers were about a quarter too high, and absorption near the edge was often only half the measured."}, "notes": ["Local fields would lower the index and the absorption most for light polarised perpendicular to its chains.", "The onsets rest on HSE06's gap, which is too narrow in such halides, and leave out excitons, which lower a real edge and so take back part of that error. In our tests on five, that gap lay from 1.5 eV under the measured edge of absorption to 0.3 above it.", "The remaining notes are on the crystal's structure and ground state.", "The gap in r²SCAN+rVV10 is typically 20 to 30% too narrow, by our tests."], "structure": {"cell": {"a": 3.908, "b": 14.681, "c": 11.835, "beta": 89.52}, "sites": [["N", "4e", 0.0057, 0.1578, 0.9517], ["H", "4e", -0.0077, 0.0868, 0.3708], ["H", "4e", 0.243, 0.7045, 0.2589], ["H", "4e", 0.2232, 0.632, 0.7011], ["H", "4e", 0.2356, 0.1958, 0.1011], ["Cd", "2a", 0, 0, 0], ["C", "4e", -0.0036, 0.1583, 0.3933], ["C", "4e", 0.1326, 0.7241, 0.1789], ["C", "4e", 0.1231, 0.685, 0.6471], ["C", "4e", 0.1308, 0.2205, 0.0223], ["C", "4e", 0.1296, 0.1876, 0.4953], ["Br", "4e", 0.3066, 0.1034, 0.6008], ["Br", "4e", 0.501, 0.5329, 0.3378]], "relaxed_in": "r²SCAN+rVV10", "starting_structure": "a measured one from the Crystallography Open Database"}, "values": {"refractive_index_at_long_wavelengths": 1.85, "electronic_permittivity": 3.43, "refractive_index_at_589_nm": 1.9, "refractive_index_at_589_nm_by_polarisation": {"at 26° from a": 1.69, "along b": 1.96, "at 26° from c": 2.03}, "birefringence_at_long_wavelengths": 0.311, "birefringence_at_589_nm": 0.344, "abbe_number": 26, "onset_of_direct_absorption_at_1_per_μm_eV": 4.67, "onset_above_band_gap_eV": 0.4, "onset_of_direct_absorption_at_10_per_μm_eV": 4.86, "direct_absorption_at_589_nm_per_μm": 0, "efficiency_of_an_ideal_solar_cell_0.5_μm_thick_by_direct_absorption_percent": 0.0}, "ground_state": {"method": "r²SCAN+rVV10", "program": "dft", "energy_above_hull_meV_per_atom": 299, "magnetic_order": "none"}, "notes_on_the_results": {"notes": ["Every transition is moved up by 0.87 eV, which makes the least direct gap 4.56 eV, as in HSE06. The band gap in HSE06 is 4.27 eV, and without phonons nothing is absorbed between the two.", "The transition across r²SCAN+rVV10's least direct gap, at Γ, is weak: its Kane energy 2|p|²/m is 0.07 eV, as a mean over polarisations. That is summed over the 2 transitions within about 0.03 eV of the lowest. The first transition at that point whose mean Kane energy is 1 eV or more lies 0.66 eV higher.", "Some polarisation reaches 1 per μm at 4.63 eV, and at 4.75 eV all of them do, a spread of 0.11 eV. The first polarisation lies at 43° from c and the last at 37° from a, 84° apart.", "Up to 12 eV, the mean ε₂, smoothed, has 5 peaks, of which the lowest in energy and the most prominent are 2.6 at 5.2 eV, 4.5 at 5.7 eV, 3.6 at 6.4 eV and 3.5 at 9.8 eV."]}, "run_times": {"this_property": ["HSE06 single point with band energies (50 atoms, 10 k-points, bands at 8 k-points): 52 s on 32 vCPUs (AMD EPYC).", "r²SCAN+rVV10 single point with independent-particle optics, 2 runs (50 atoms, 24 k-points): 31 s (1 k-point for the optics, 85 empty bands) and 9.3 min (146 empty bands) on 16 vCPUs (AMD EPYC).", "Together these used 3.1 vCPU-hours."]}}